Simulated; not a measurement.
{"formula": "Hf2VFeAl2", "space_group": "Amm2", "property": "plasma frequency and Fermi velocity", "method": {"name": "r²SCAN", "program": "The DFT code and BoltzTraP2 26.3.1", "known_error": "In our tests on 28 metals, its plasma frequencies missed the measured ones by 13% in the median and were mostly too high, most of all in the magnets Fe and FeSn, at 1.7 and 2.6 times the measured."}, "notes": ["BoltzTraP2 interpolated the bands from 475 irreducible k-points. The sums over the Fermi surface are at 300 K, without spin–orbit coupling. The plasma frequency is Drude's, unscreened. All electrons are taken to have one mean free path λ, which isn't calculated. Correlations that make electrons heavier are left out.", "These are the figures of the magnetic order that is given, and can change much with that order.", "The remaining notes are on the crystal's structure and ground state.", "r²SCAN puts the magnetic metals Cr, Fe and Co too low in energy beside many of their compounds, so one that has been made can seem unstable, most of all where that element is among its competing phases.", "r²SCAN can give a metal moments that are too large, or that the real one lacks, and can choose the wrong order."], "structure": {"cell": {"a": 8.45, "b": 5.226, "c": 8.88}, "sites": [["Hf", "4c", 0.183, 0, 0], ["Hf", "4c", 0.3138, 0, 0.333], ["V", "4d", 0, 0.2317, 0.2574], ["Fe", "2a", 0, 0, 0.4994], ["Fe", "2b", 0.5, 0, 0.8346], ["Al", "4c", 0.2471, 0, 0.669], ["Al", "4e", 0.5, 0.2431, 0.0771]], "relaxed_in": "r²SCAN", "starting_structure": "a calculated one, made by putting other elements into a structure from the Materials Project or the Crystallography Open Database and relaxing it with the learned potential PET-OMat"}, "values": {"plasma_frequency_eV": 2.05, "rms_fermi_velocity_1e5_m_per_s": 2.0, "resistivity_times_mean_free_path_1e-16_ohm_m2": 26.1, "lowest_plasma_frequency_eV": 1.91, "highest_plasma_frequency_eV": 2.15, "resistivity_times_mean_free_path_along_best_axis_1e-16_ohm_m2": 24.3, "resistivity_times_mean_free_path_along_worst_axis_1e-16_ohm_m2": 28.3, "spin_polarisation_of_current_percent": 30}, "ground_state": {"method": "r²SCAN", "program": "dft", "energy_above_hull_meV_per_atom": 54, "magnetic_order": "ferrimagnetic"}, "notes_on_the_results": {"notes": ["The plasma frequency is 2.15 eV along c, 2.09 along b and 1.91 along a, with a root mean square of 2.05.", "The resistivity times λ is 24.3 × 10⁻¹⁶ Ω m² along c, 25.9 along b and 28.3 along a, with a harmonic mean of 26.1.", "The mean plasma frequency is 1.66 eV for the majority spin and 1.21 eV for the minority spin, which add in squares. In these sums the two spins have 0.32 and 0.34 states per eV and atom, with root-mean-square velocities of 2.31 and 1.66 × 10⁵ m/s. With one relaxation time, the current's spin polarisation is 30%, in favour of the majority spin."]}, "run_times": {"this_property": ["r²SCAN single point with band energies, 5 runs (12 atoms, 500 k-points, spin-polarised): from 65 s (bands at 78 k-points) to 99 s (bands at 320 k-points) on 16 vCPUs (AMD EPYC), summing to 7.1 min.", "BoltzTraP2, band interpolation and Boltzmann transport, 3 runs (12 atoms): from 5 s (15 bands, 78 irreducible k-points) to 6 s (14 bands, 475 irreducible k-points) on 4 vCPUs (AMD EPYC), summing to 16 s.", "Together these used 1.9 vCPU-hours."]}}